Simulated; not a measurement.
{"series": "Fluorite oxides with 2 Y on cation sites and 1 W on cation sites, in a cell of 32 formula units, stress-free", "what_changes": "the host", "about": "These values are gathered from the members' own records, and the series may have further members that aren't given here. A pair of members is compared in the methods that have both. The methods disagree on it if two put it in opposite orders, each by more than any stated margin, and it's otherwise too close to tell if one is within that margin. Signs are counted likewise. A percentage is null where the mean size is within the margin. Agreement between methods doesn't show that they're right.", "quantities": [{"quantity": "the monoclinic (P2₁/c) phase's energy over the polar phase's, in meV per formula unit", "methods_and_checks": ["DFT, from structures that the learned potential PET-MAD proposed. Each semilocal functional has its own relaxations, and any other method is a single point on those of r²SCAN+rVV10. The nearest checks against measurements follow, for r²SCAN+rVV10. The tetragonal phase's energy over the monoclinic's at 0 K, against the heats of that change in hot HfO2 and ZrO2: 28% too high on 2 values (mark 30%); the change is 98% off. This missed our marks. Whether the dopants with which one lab found a high remanent polarisation (Y, La, Sr, Ba, Nd, Sm and Er) favour polar over monoclinic HfO2, at 6.25%, more than those with a low one (Al, Ga, In, Mg, Co and Ni): 42 of 42 pairs go the right way. This met our marks. The order within either group wasn't tested. Which way HfO2's phases move with more Y, Sr, Ba, Mg or Ce, against experiment: 5 of 6 go the right way. This met our marks. The wrong one is Mg's."], "members": [{"member": "Hf0.5Zr0.5O2", "r²SCAN+rVV10": -30.4, "r²SCAN": -46.7, "PBEsol": -48.1, "LDA": -36.0, "HSE06": -56.4}, {"member": "HfO2", "r²SCAN+rVV10": -35.5, "r²SCAN": -52.3, "PBEsol": -52.3, "LDA": -41.1, "HSE06": -60.3}, {"member": "ZrO2", "r²SCAN+rVV10": -26.7, "r²SCAN": -42.2, "PBEsol": -45.1, "LDA": -32.2, "HSE06": -53.1}], "agreement": {"margin": 2.0, "all methods": {"on_each_member's_sign": {"agree": 3, "disagree": 0}, "on_each_pair's_order": {"agree": 3, "disagree": 0}}, "r²SCAN against r²SCAN+rVV10": {"on_each_member's_sign": {"agree": 3, "disagree": 0}, "on_each_pair's_order": {"agree": 3, "disagree": 0}, "mean_difference": -16.2, "mean_absolute_difference_as_percent_of_the_mean_size": 52.5, "mean_absolute_difference_in_changes_between_members_as_percent_of_their_mean_size": 14.8}, "PBEsol against r²SCAN+rVV10": {"on_each_member's_sign": {"agree": 3, "disagree": 0}, "on_each_pair's_order": {"agree": 3, "disagree": 0}, "mean_difference": -17.6, "mean_absolute_difference_as_percent_of_the_mean_size": 57.1, "mean_absolute_difference_in_changes_between_members_as_percent_of_their_mean_size": 18.2}, "LDA against r²SCAN+rVV10": {"on_each_member's_sign": {"agree": 3, "disagree": 0}, "on_each_pair's_order": {"agree": 3, "disagree": 0}, "mean_difference": -5.57, "mean_absolute_difference_as_percent_of_the_mean_size": 18.0, "mean_absolute_difference_in_changes_between_members_as_percent_of_their_mean_size": 1.1}, "HSE06 against r²SCAN+rVV10": {"on_each_member's_sign": {"agree": 3, "disagree": 0}, "on_each_pair's_order": {"agree": 3, "disagree": 0}, "mean_difference": -25.7, "mean_absolute_difference_as_percent_of_the_mean_size": 83.4, "mean_absolute_difference_in_changes_between_members_as_percent_of_their_mean_size": 18.2}}}, {"quantity": "the tetragonal (P4₂/nmc) phase's energy over the polar phase's, in meV per formula unit", "methods_and_checks": ["DFT, from structures that the learned potential PET-MAD proposed. Each semilocal functional has its own relaxations, and any other method is a single point on those of r²SCAN+rVV10. The nearest checks against measurements follow, for r²SCAN+rVV10. The tetragonal phase's energy over the monoclinic's at 0 K, against the heats of that change in hot HfO2 and ZrO2: 28% too high on 2 values (mark 30%); the change is 98% off. This missed our marks. Whether the dopants with which one lab found a high remanent polarisation (Y, La, Sr, Ba, Nd, Sm and Er) favour polar over monoclinic HfO2, at 6.25%, more than those with a low one (Al, Ga, In, Mg, Co and Ni): 42 of 42 pairs go the right way. This met our marks. The order within either group wasn't tested. Which way HfO2's phases move with more Y, Sr, Ba, Mg or Ce, against experiment: 5 of 6 go the right way. This met our marks. The wrong one is Mg's."], "members": [{"member": "Hf0.5Zr0.5O2", "r²SCAN+rVV10": 28.1, "r²SCAN": 30.1, "PBEsol": 27.1, "LDA": 16.4, "HSE06": 27.9}, {"member": "HfO2", "note": "Its own record lists a doubt. Of the Hf and Zr that could have eight bonds in the tetragonal cell, fewer keep them in PBEsol (38%) and LDA (41%) than in r²SCAN+rVV10 (72%). So that cell has distorted there, and part of the difference between the functionals is one of structure.", "r²SCAN+rVV10": 50.2, "r²SCAN": 49.4, "LDA": 31.1, "HSE06": 43.7}, {"member": "ZrO2", "r²SCAN+rVV10": 7.8, "r²SCAN": 11.2, "PBEsol": 2.6, "LDA": -12.0, "HSE06": 11.9}]}, {"quantity": "the polar phase's gap, in eV", "methods_and_checks": ["DFT, from structures that the learned potential PET-MAD proposed. Each semilocal functional has its own relaxations, and any other method is a single point on those of r²SCAN+rVV10. The gap counts a defect's level. The nearest checks against measurements follow. The HSE06 gap, against a film of Hf0.5Zr0.5O2: 6% too high on 1 value (mark 10%). This met our marks."], "members": [{"member": "Hf0.5Zr0.5O2", "r²SCAN+rVV10": 2.93, "r²SCAN": 2.96, "PBEsol": 2.57, "LDA": 2.54, "HSE06": 3.99}, {"member": "HfO2", "r²SCAN+rVV10": 2.88, "r²SCAN": 2.9, "PBEsol": 2.52, "LDA": 2.49, "HSE06": 3.94}, {"member": "ZrO2", "r²SCAN+rVV10": 2.96, "r²SCAN": 2.99, "PBEsol": 2.59, "LDA": 2.56, "HSE06": 4.01}], "agreement": {"margin": 0.03, "all methods": {"on_each_member's_sign": {"agree": 3, "disagree": 0}, "on_each_pair's_order": {"agree": 2, "disagree": 0, "too_close_to_tell": 1}}, "r²SCAN against r²SCAN+rVV10": {"on_each_member's_sign": {"agree": 3, "disagree": 0}, "on_each_pair's_order": {"agree": 2, "disagree": 0, "too_close_to_tell": 1}, "mean_difference": 0.0267, "mean_absolute_difference_as_percent_of_the_mean_size": 0.9, "mean_absolute_difference_in_changes_between_members_as_percent_of_their_mean_size": 12.5}, "PBEsol against r²SCAN+rVV10": {"on_each_member's_sign": {"agree": 3, "disagree": 0}, "on_each_pair's_order": {"agree": 2, "disagree": 0, "too_close_to_tell": 1}, "mean_difference": -0.363, "mean_absolute_difference_as_percent_of_the_mean_size": 12.4, "mean_absolute_difference_in_changes_between_members_as_percent_of_their_mean_size": 12.5}, "LDA against r²SCAN+rVV10": {"on_each_member's_sign": {"agree": 3, "disagree": 0}, "on_each_pair's_order": {"agree": 2, "disagree": 0, "too_close_to_tell": 1}, "mean_difference": -0.393, "mean_absolute_difference_as_percent_of_the_mean_size": 13.5, "mean_absolute_difference_in_changes_between_members_as_percent_of_their_mean_size": 12.5}, "HSE06 against r²SCAN+rVV10": {"on_each_member's_sign": {"agree": 3, "disagree": 0}, "on_each_pair's_order": {"agree": 2, "disagree": 0, "too_close_to_tell": 1}, "mean_difference": 1.06, "mean_absolute_difference_as_percent_of_the_mean_size": 36.1, "mean_absolute_difference_in_changes_between_members_as_percent_of_their_mean_size": 12.5}}}, {"quantity": "the barrier to uniform reversal by the tetragonal structure, in meV per formula unit", "methods_and_checks": ["DFT, from structures that the learned potential PET-MAD proposed. Each semilocal functional has its own relaxations, and any other method is a single point on those of r²SCAN+rVV10. A barrier is its top over the starting state, so it leaves out the larger climb from any lower structure on the way. Barriers have no measured values. The nearest checks against measurements follow, for r²SCAN+rVV10. The steepest slope of a uniform reversal's energy against its polarisation, on the route where it's least, against the coercive fields along c of (111) HfO2 films with Ce, Y or Zr: 7.7 times as large on 5 values (mark 50%). This missed our marks. Films switch by nuclei and moving walls."], "members": [{"member": "Hf0.5Zr0.5O2", "r²SCAN+rVV10": 46.8, "r²SCAN": 43.9, "PBEsol": 45.7, "LDA": 45.9, "HSE06": 41.4}, {"member": "HfO2", "r²SCAN+rVV10": 64.3, "r²SCAN": 61.8, "PBEsol": 60.1, "LDA": 60.3, "HSE06": 58.5}, {"member": "ZrO2", "note": "Its own record lists a doubt. In PBEsol the band by the tetragonal structure settled on another way than in r²SCAN+rVV10, so its top (37.0 meV per formula unit) isn't counted as this route's barrier.", "r²SCAN+rVV10": 31.5, "r²SCAN": 29.3, "LDA": 36.7, "HSE06": 27.9}], "agreement": {"margin": 2.0, "all methods": {"on_each_member's_sign": {"agree": 3, "disagree": 0}, "on_each_pair's_order": {"agree": 3, "disagree": 0}}, "r²SCAN against r²SCAN+rVV10": {"on_each_member's_sign": {"agree": 3, "disagree": 0}, "on_each_pair's_order": {"agree": 3, "disagree": 0}, "mean_difference": -2.53, "mean_absolute_difference_as_percent_of_the_mean_size": 5.3, "mean_absolute_difference_in_changes_between_members_as_percent_of_their_mean_size": 2.1}, "LDA against r²SCAN+rVV10": {"on_each_member's_sign": {"agree": 3, "disagree": 0}, "on_each_pair's_order": {"agree": 3, "disagree": 0}, "mean_difference": 0.1, "mean_absolute_difference_as_percent_of_the_mean_size": 7.1, "mean_absolute_difference_in_changes_between_members_as_percent_of_their_mean_size": 28.0}, "HSE06 against r²SCAN+rVV10": {"on_each_member's_sign": {"agree": 3, "disagree": 0}, "on_each_pair's_order": {"agree": 3, "disagree": 0}, "mean_difference": -4.93, "mean_absolute_difference_as_percent_of_the_mean_size": 10.4, "mean_absolute_difference_in_changes_between_members_as_percent_of_their_mean_size": 6.7}, "PBEsol against r²SCAN+rVV10": {"on_each_member's_sign": {"agree": 2, "disagree": 0}, "on_each_pair's_order": {"agree": 1, "disagree": 0}, "mean_difference": -2.65, "mean_absolute_difference_as_percent_of_the_mean_size": 4.8, "mean_absolute_difference_in_changes_between_members_as_percent_of_their_mean_size": 17.7}}}, {"quantity": "the barrier to uniform reversal across the cation planes, in meV per formula unit", "methods_and_checks": ["DFT, from structures that the learned potential PET-MAD proposed. Each semilocal functional has its own relaxations, and any other method is a single point on those of r²SCAN+rVV10. A barrier is its top over the starting state, so it leaves out the larger climb from any lower structure on the way. Barriers have no measured values. The nearest checks against measurements follow, for r²SCAN+rVV10. The steepest slope of a uniform reversal's energy against its polarisation, on the route where it's least, against the coercive fields along c of (111) HfO2 films with Ce, Y or Zr: 7.7 times as large on 5 values (mark 50%). This missed our marks. Films switch by nuclei and moving walls."], "members": [{"member": "Hf0.5Zr0.5O2", "r²SCAN+rVV10": 146.6, "r²SCAN": 159.6, "PBEsol": 149.8, "LDA": 146.5, "HSE06": 178.9}, {"member": "HfO2", "r²SCAN+rVV10": 162.6, "r²SCAN": 175.7, "PBEsol": 163.9, "LDA": 160.7, "HSE06": 193.2}, {"member": "ZrO2", "r²SCAN+rVV10": 128.8, "r²SCAN": 141.6, "PBEsol": 133.9, "LDA": 130.7, "HSE06": 162.5}], "agreement": {"margin": 2.0, "all methods": {"on_each_member's_sign": {"agree": 3, "disagree": 0}, "on_each_pair's_order": {"agree": 3, "disagree": 0}}, "r²SCAN against r²SCAN+rVV10": {"on_each_member's_sign": {"agree": 3, "disagree": 0}, "on_each_pair's_order": {"agree": 3, "disagree": 0}, "mean_difference": 13.0, "mean_absolute_difference_as_percent_of_the_mean_size": 8.9, "mean_absolute_difference_in_changes_between_members_as_percent_of_their_mean_size": 0.9}, "PBEsol against r²SCAN+rVV10": {"on_each_member's_sign": {"agree": 3, "disagree": 0}, "on_each_pair's_order": {"agree": 3, "disagree": 0}, "mean_difference": 3.2, "mean_absolute_difference_as_percent_of_the_mean_size": 2.2, "mean_absolute_difference_in_changes_between_members_as_percent_of_their_mean_size": 11.2}, "LDA against r²SCAN+rVV10": {"on_each_member's_sign": {"agree": 3, "disagree": 0}, "on_each_pair's_order": {"agree": 3, "disagree": 0}, "mean_difference": -0.0333, "mean_absolute_difference_as_percent_of_the_mean_size": 0.9, "mean_absolute_difference_in_changes_between_members_as_percent_of_their_mean_size": 11.2}, "HSE06 against r²SCAN+rVV10": {"on_each_member's_sign": {"agree": 3, "disagree": 0}, "on_each_pair's_order": {"agree": 3, "disagree": 0}, "mean_difference": 32.2, "mean_absolute_difference_as_percent_of_the_mean_size": 22.1, "mean_absolute_difference_in_changes_between_members_as_percent_of_their_mean_size": 9.2}}}, {"quantity": "the barrier on the lowest free path found, in meV per formula unit", "methods_and_checks": ["DFT, from structures that the learned potential PET-MAD proposed. Each semilocal functional has its own relaxations, and any other method is a single point on those of r²SCAN+rVV10. A barrier is its top over the starting state, so it leaves out the larger climb from any lower structure on the way. On a free path the rows of atoms needn't reverse in step, so its barrier depends on the cell's size. The main method is r²SCAN+rVV10. The other methods have only the saddle that is highest in the main one. Barriers have no measured values. The nearest checks against measurements follow, for r²SCAN+rVV10. The steepest slope of a uniform reversal's energy against its polarisation, on the route where it's least, against the coercive fields along c of (111) HfO2 films with Ce, Y or Zr: 7.7 times as large on 5 values (mark 50%). This missed our marks. Films switch by nuclei and moving walls."], "members": [{"member": "Hf0.5Zr0.5O2", "note": "Its own record lists a doubt. r²SCAN+rVV10 found no saddle near the free path's top, which was only relaxed across PET-MAD's path, and wasn't relaxed in other functionals.", "r²SCAN+rVV10": 35.5, "HSE06": 31.0}, {"member": "HfO2", "note": "Its own record lists a doubt. In LDA no saddle was found near the free path's top, so it has no value there.", "r²SCAN+rVV10": 52.0, "r²SCAN": 49.2, "PBEsol": 48.1, "HSE06": 43.2}, {"member": "ZrO2", "r²SCAN+rVV10": 23.5, "r²SCAN": 20.4, "PBEsol": 24.1, "LDA": 23.3, "HSE06": 18.3}], "agreement": {"margin": 2.0, "all methods": {"on_each_member's_sign": {"agree": 3, "disagree": 0}, "on_each_pair's_order": {"agree": 3, "disagree": 0}}, "HSE06 against r²SCAN+rVV10": {"on_each_member's_sign": {"agree": 3, "disagree": 0}, "on_each_pair's_order": {"agree": 3, "disagree": 0}, "mean_difference": -6.17, "mean_absolute_difference_as_percent_of_the_mean_size": 16.7, "mean_absolute_difference_in_changes_between_members_as_percent_of_their_mean_size": 15.1}, "r²SCAN against r²SCAN+rVV10": {"on_each_member's_sign": {"agree": 2, "disagree": 0}, "on_each_pair's_order": {"agree": 1, "disagree": 0}, "mean_difference": -2.95, "mean_absolute_difference_as_percent_of_the_mean_size": 7.8, "mean_absolute_difference_in_changes_between_members_as_percent_of_their_mean_size": 1.1}, "PBEsol against r²SCAN+rVV10": {"on_each_member's_sign": {"agree": 2, "disagree": 0}, "on_each_pair's_order": {"agree": 1, "disagree": 0}, "mean_difference": -1.65, "mean_absolute_difference_as_percent_of_the_mean_size": 6.0, "mean_absolute_difference_in_changes_between_members_as_percent_of_their_mean_size": 15.8}}}, {"quantity": "the polarisation that reverses by the tetragonal structure, in μC/cm²", "methods_and_checks": ["DFT, from structures that the learned potential PET-MAD proposed. Each semilocal functional has its own relaxations, and any other method is a single point on those of r²SCAN+rVV10. The nearest checks against measurements follow, for r²SCAN+rVV10. The polarisation by the tetragonal route, against spontaneous ones inferred from Y-doped HfO2 films: 12% off on 3 values (mark 20%). This met our marks. That polarisation, against √3 times the remanent one of (111) HfO2 films with Ce, Y or Zr: 2.1 times as large on 5 values (mark 20%); the changes are 46% off; 2 of 2 go the right way. This missed our marks. A remanent value counts only the part of a film that is polar and switches."], "members": [{"member": "Hf0.5Zr0.5O2", "r²SCAN+rVV10": 52.7, "r²SCAN": 50.4, "PBEsol": 53.2, "LDA": 55.6}, {"member": "HfO2", "r²SCAN+rVV10": 53.1, "r²SCAN": 50.9, "PBEsol": 53.3, "LDA": 55.9}, {"member": "ZrO2", "r²SCAN+rVV10": 52.5, "r²SCAN": 50.0, "PBEsol": 53.2, "LDA": 55.4}], "agreement": {"margin": 0.3, "all methods": {"on_each_member's_sign": {"agree": 3, "disagree": 0}, "on_each_pair's_order": {"agree": 0, "disagree": 0, "too_close_to_tell": 3}}, "r²SCAN against r²SCAN+rVV10": {"on_each_member's_sign": {"agree": 3, "disagree": 0}, "on_each_pair's_order": {"agree": 2, "disagree": 0, "too_close_to_tell": 1}, "mean_difference": -2.33, "mean_absolute_difference_as_percent_of_the_mean_size": 4.4, "mean_absolute_difference_in_changes_between_members_as_percent_of_their_mean_size": 50.0}, "PBEsol against r²SCAN+rVV10": {"on_each_member's_sign": {"agree": 3, "disagree": 0}, "on_each_pair's_order": {"agree": 0, "disagree": 0, "too_close_to_tell": 3}, "mean_difference": 0.467, "mean_absolute_difference_as_percent_of_the_mean_size": 0.9, "mean_absolute_difference_in_changes_between_members_as_percent_of_their_mean_size": 83.3}, "LDA against r²SCAN+rVV10": {"on_each_member's_sign": {"agree": 3, "disagree": 0}, "on_each_pair's_order": {"agree": 1, "disagree": 0, "too_close_to_tell": 2}, "mean_difference": 2.87, "mean_absolute_difference_as_percent_of_the_mean_size": 5.4, "mean_absolute_difference_in_changes_between_members_as_percent_of_their_mean_size": 16.7}}}, {"quantity": "the polarisation that reverses across the cation planes, in μC/cm²", "methods_and_checks": ["DFT, from structures that the learned potential PET-MAD proposed. Each semilocal functional has its own relaxations, and any other method is a single point on those of r²SCAN+rVV10. The nearest checks against measurements follow, for r²SCAN+rVV10. The polarisation by the tetragonal route, against spontaneous ones inferred from Y-doped HfO2 films: 12% off on 3 values (mark 20%). This met our marks. That polarisation, against √3 times the remanent one of (111) HfO2 films with Ce, Y or Zr: 2.1 times as large on 5 values (mark 20%); the changes are 46% off; 2 of 2 go the right way. This missed our marks. A remanent value counts only the part of a film that is polar and switches."], "members": [{"member": "Hf0.5Zr0.5O2", "r²SCAN+rVV10": 67.5, "r²SCAN": 69.0, "PBEsol": 67.3, "LDA": 67.0}, {"member": "HfO2", "r²SCAN+rVV10": 68.0, "r²SCAN": 69.5, "PBEsol": 67.9, "LDA": 67.5}, {"member": "ZrO2", "r²SCAN+rVV10": 66.8, "r²SCAN": 68.5, "PBEsol": 66.7, "LDA": 66.4}], "agreement": {"margin": 0.3, "all methods": {"on_each_member's_sign": {"agree": 3, "disagree": 0}, "on_each_pair's_order": {"agree": 3, "disagree": 0}}, "r²SCAN against r²SCAN+rVV10": {"on_each_member's_sign": {"agree": 3, "disagree": 0}, "on_each_pair's_order": {"agree": 3, "disagree": 0}, "mean_difference": 1.57, "mean_absolute_difference_as_percent_of_the_mean_size": 2.3, "mean_absolute_difference_in_changes_between_members_as_percent_of_their_mean_size": 16.7}, "PBEsol against r²SCAN+rVV10": {"on_each_member's_sign": {"agree": 3, "disagree": 0}, "on_each_pair's_order": {"agree": 3, "disagree": 0}, "mean_difference": -0.133, "mean_absolute_difference_as_percent_of_the_mean_size": 0.2, "mean_absolute_difference_in_changes_between_members_as_percent_of_their_mean_size": 8.3}, "LDA against r²SCAN+rVV10": {"on_each_member's_sign": {"agree": 3, "disagree": 0}, "on_each_pair's_order": {"agree": 3, "disagree": 0}, "mean_difference": -0.467, "mean_absolute_difference_as_percent_of_the_mean_size": 0.7, "mean_absolute_difference_in_changes_between_members_as_percent_of_their_mean_size": 8.3}}}]}